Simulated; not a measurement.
{"formula": "Ca2AgGe2", "space_group": "C2/m", "property": "orbital make-up of the electronic states", "method": {"name": "r²SCAN, with Löwdin's projections of the states", "program": "our DFT code", "known_error": "In our tests on 61 crystals, our DFT code and VASP agreed within 0.05 eV on a centre and 1 point on a share nine times in ten, but another choice of orbitals often changes a share by 10 to 60% of itself, and typically moves a centre by 0.1 eV, or by 0.3 for an early metal's d and 0.7 for a metal's p."}, "notes": ["Our DFT code projects the states on free atoms' orbitals, made orthogonal by Löwdin's method, and our own script averages over energy, so counts and shares are approximate.", "A shell's centre is the mean energy of the middle 80% of its filled states, over all its element's atoms, and its marks are the means around their 10% and 90% points. Its count includes its share of the bonds, so a formally empty shell has one too.", "Energies are from the Fermi level, and states are counted down to −12 eV, or −17 for Ge 4s and Ge 4p. A shell may have gaps between its marks, so its centre is a mean and needn't be a level. Weight in a distant band can pull a mark far out, and the centre too.", "Densities of states are of both spins, and are converged to about 5%, except beside narrow peaks and in dips. Those at the Fermi level are averaged over about 0.1 eV, so beside a steep edge they take in its tail.", "The rest of the states lies in shells that aren't named, such as most elements' outer s, or in no orbital, as between the atoms. Most metals' empty p shells aren't projected on, so their neighbours' counts and shares take in part of that weight.", "The empty d shell of Ca is projected on for the shares, and not for the counts.", "The d shell of Ca is wide enough to take in part of the neighbours' states, so its weight at the Fermi level can be too high."], "structure": {"cell": {"a": 10.843, "b": 4.482, "c": 10.698, "beta": 118.26}, "sites": [["Ca", "4i", 0.016, 0, 0.3299], ["Ca", "4i", 0.1864, 0, 0.1055], ["Ag", "4i", 0.2727, 0, 0.6515], ["Ge", "4i", 0.3699, 0, 0.437], ["Ge", "4i", 0.4803, 0, 0.1091]], "relaxed_in": "r²SCAN", "starting_structure": "a calculated one from the Alexandria database"}, "values": {"filled_shells": {"Ag 4d": {"electrons_per_atom": 9.8, "centre_eV": -5.18, "lower_mark_eV": -5.7, "upper_mark_eV": -4.4}, "Ge 4s": {"electrons_per_atom": 1.6, "centre_eV": -8.34, "lower_mark_eV": -10.1, "upper_mark_eV": -3.9}, "Ge 4p": {"electrons_per_atom": 3.7, "centre_eV": -2.17, "lower_mark_eV": -5.5, "upper_mark_eV": -0.5}}, "states_at_the_fermi_level_per_eV_per_atom": 0.32, "mean_states_per_eV_per_atom_in_ranges_from_the_fermi_level": {"−1.5 to 0 eV": 0.51, "−0.3 to 0 eV": 0.36, "0 to 0.3 eV": 0.27, "0 to 1.5 eV": 0.34}, "shares_at_the_fermi_level_percent": {"Ge 4p": 56, "Ca 3d": 30, "Ag 4d": 4, "Ge 4s": 2, "the rest": 8}, "states_at_the_fermi_level_per_eV_per_atom_of_its_element": {"Ca 3d": 0.24, "Ag 4d": 0.072, "Ge 4s": 0.012, "Ge 4p": 0.46}}, "ground_state": {"method": "r²SCAN", "program": "our DFT code", "energy_above_hull_meV_per_atom": 9, "magnetic_order": "none"}, "notes_on_the_results": {"notes": ["Within 1.5 eV of the Fermi level the density of states, per eV and atom and averaged over about 0.1 eV, is highest (0.71) at −1.40 eV. It stays above half of that from −2.53 to −0.12 eV, which reaches beyond those 1.5 eV. Within 1.5 eV of the Fermi level it is lowest (0.13) at +0.70 eV."]}, "run_times": {"this_property": ["Our DFT code, r²SCAN single point with density of states, 2 runs (10 atoms, 9×9×9 k-mesh, 16×16×16 k-mesh for the density of states): 1.7 to 2.1 min each on 16 vCPUs (AMD EPYC).", "Of these, the runs added for the analysis of the shells (methods run: r²SCAN) used 28 vCPU-minutes.", "Of these, the runs added for the analysis of the Fermi level (methods run: r²SCAN) used 34 vCPU-minutes.", "A calculation may also rest on runs that weren't added for it."]}}